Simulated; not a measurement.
{"formula": "Pt2Cu2P", "space_group": "Ccc2", "property": "orbital make-up of the electronic states", "method": {"name": "r²SCAN, with Löwdin's projections of the states", "program": "our DFT code", "known_error": "In our tests on 61 crystals, our DFT code and VASP agreed within 0.05 eV on a centre and 1 point on a share nine times in ten, but another choice of orbitals often changes a share by 10 to 60% of itself, and typically moves a centre by 0.1 eV, or by 0.3 for an early metal's d and 0.7 for a metal's p."}, "notes": ["Our DFT code projects the states on free atoms' orbitals, made orthogonal by Löwdin's method, and our own script averages over energy, so counts and shares are approximate.", "A shell's centre is the mean energy of the middle 80% of its filled states, over all its element's atoms, and its marks are the means around their 10% and 90% points. Its count includes its share of the bonds, so a formally empty shell has one too.", "Energies are from the Fermi level, and states are counted down to −12 eV, or −17 for P 3p. A shell may have gaps between its marks, so its centre is a mean and needn't be a level. Weight in a distant band can pull a mark far out, and the centre too.", "Densities of states are of both spins, and are converged to about 5%, except beside narrow peaks and in dips. Those at the Fermi level are averaged over about 0.1 eV, so beside a steep edge they take in its tail.", "The rest of the states lies in shells that aren't named, such as most elements' outer s, or in no orbital, as between the atoms. Most metals' empty p shells aren't projected on, so their neighbours' counts and shares take in part of that weight.", "These states are calculated without spin–orbit coupling, which would split Pt 5d."], "values": {"filled_shells": {"Pt 5d": {"electrons_per_atom": 9.0, "centre_eV": -3.51, "lower_mark_eV": -6.1, "upper_mark_eV": -1.2}, "Cu 3d": {"electrons_per_atom": 9.7, "centre_eV": -2.95, "lower_mark_eV": -4.6, "upper_mark_eV": -1.7}, "P 3p": {"electrons_per_atom": 3.8, "centre_eV": -5.85, "lower_mark_eV": -8.2, "upper_mark_eV": -1.0}}, "states_at_the_fermi_level_per_eV_per_atom": 0.33, "mean_states_per_eV_per_atom_in_ranges_from_the_fermi_level": {"−1.5 to 0 eV": 0.67, "−0.3 to 0 eV": 0.38, "0 to 0.3 eV": 0.26, "0 to 1.5 eV": 0.19}, "shares_at_the_fermi_level_percent": {"Pt 5d": 41, "P 3p": 24, "Cu 3d": 15, "the rest": 20}, "states_at_the_fermi_level_per_eV_per_atom_of_its_element": {"Pt 5d": 0.33, "Cu 3d": 0.13, "P 3p": 0.39}}, "structure": {"cell": {"a": 7.06, "b": 7.116, "c": 5.496}, "sites": [["Pt", "8d", 0.2069, 0.0503, 0], ["Cu", "8d", 0.0471, 0.3008, 0.3232], ["P", "4c", 0.25, 0.25, 0.6595]], "relaxed_in": "r²SCAN", "starting_structure": "a calculated one from the Alexandria database"}, "ground_state": {"method": "r²SCAN", "program": "our DFT code", "energy_above_hull_meV_per_atom": 97, "magnetic_order": "none"}, "notes_on_the_results": {"notes": ["Within 1.5 eV of the Fermi level the density of states, per eV and atom and averaged over about 0.1 eV, is highest (1.37) at −1.40 eV. Within 1.5 eV of the Fermi level it is lowest (0.067) at +0.90 eV."]}, "run_times": {"this_property": ["Our DFT code, r²SCAN single point with density of states (10 atoms, 7×7×7 k-mesh, 2,028-point k-mesh for the density of states): 74 s on 16 vCPUs (Intel Xeon)."]}}